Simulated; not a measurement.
{"material": "amorphous SiO₂/largely crystalline HfO₂ with an oxide layer of 75% B and 25% Ti", "family": "dipole layers between amorphous silica and largely crystalline hafnia", "design": {"dopant": "B", "codopant": "Ti", "share": 25}, "added_cations_1e14_per_cm2": {"B": 5.44, "Ti": 1.81}, "method": "Learned potentials made this structure. NEP89 quenched the two films, and PET-MAD relaxed them, and then, with every mass set to 25 u, melted the middle of the stack at 5000 K, held it at 3200 K for 4.5 ps, cooled it to 1400 K in 9 ps and then to 100 K, and relaxed it. r²SCAN at 500 eV (PAW, Γ point, dipole correction) then relaxed it for up to 12 steps, towards 0.12 eV/Å. Atoms tagged 0 stayed where the potentials put them, and those tagged 2 moved as one body. The undoped stacks' and crystalline oxides' values were calculated beforehand in the DFT code, with the same PAW files. A threshold shift is the vacuum step of a blank, which is the same stack with a layer of HfO₂, less this stack's.", "check_against_measurements": "This method missed its check: for six elements, differences between mean shifts were 0.32 V off, where 0.25 was allowed and predicting no change gives 0.44. That supports a large change's direction, and not its size. The other quantities are unchecked. No measured shift was compared for B. Measured with Ti alone, in other stacks: about +0.25 V for 1 nm of its oxide (Maeng et al., Applied Physics Letters 96, 082905, 2010).", "limits": "There is no silicon channel, gate metal or fixed charge, and the layer was put at the interface by hand. The potentials have no explicit long-range electrostatics. PET-MAD's energies favour large dipoles more than r²SCAN's do, so it probably exaggerates differences between layers. The slab's free faces can set its gap. The melt's height is fixed by an assumed volume for each oxide, which the added thickness mostly repeats.", "note": "This is one small glass. Its step scatters from glass to glass by 0.6 to 1.2 V, depending on the layer, so only the mean of many is a prediction. A state's shares are as the DFT code divides it among the atoms, and another division would give other shares.", "zero_of_the_shifts": "The blank only adds HfO₂ to HfO₂, which should shift nothing, yet its vacuum step lies 0.26 ± 0.05 V from that of the stack with no layer, for an unknown cause. So the zero of these shifts is unsure by about that much, and those from the blank were mostly more negative than the measured ones. This layer's mean shift is negative from the blank and positive from the stack with no layer, so the calculation doesn't show which way it moves a threshold.", "threshold_shift_of_all_cells_V": {"mean": -0.088, "standard_error": 0.072, "cells": 128, "mean_from_the_stack_with_no_layer": 0.177}, "r2SCAN": {"vacuum_step_hafnia_less_silica_eV": -1.214, "slab_gap_eV": 3.566, "highest_filled_state_shares": {"O": 0.95, "Si": 0.0, "Hf": 0.05, "B": 0.0, "Ti": 0.0}, "lowest_empty_state_shares": {"O": 0.21, "Si": 0.0, "Hf": 0.07, "B": 0.01, "Ti": 0.71}, "threshold_shift_V": 0.238, "largest_force_left_eV_per_angstrom": 0.105, "dopants": {"B": {"effective_coordination_number": 3.11, "oxygen_bond_angstrom": 1.382, "share_of_its_oxygens_on_Si": 0.2, "share_of_its_oxygens_on_Hf": 0.47}, "Ti": {"effective_coordination_number": 4.25, "oxygen_bond_angstrom": 1.847, "share_of_its_oxygens_on_Si": 0.11, "share_of_its_oxygens_on_Hf": 0.56}}, "Si_O_Si_bridges": 46, "oxygens_on_one_Si": 4, "O_O_bonds": 0}, "structure_from_the_learned_potentials": {"cell_angstrom": [10.5, 10.5, 29.0], "elements": "O O O O O O Si O Si Si Si O O O O O Si Si Si O O O O O O Si Si Si O O O Si O O O O Si O O O O Si O O O O Si Si O O Si Si O O Si O O O O O Si Si Si Si O O O Si O O O Si O O Hf O O Hf O Hf O O O Hf O Hf O O O O Hf O Hf Hf Hf Hf O O O O O O Hf O O O Hf O Hf O O O O Hf O O Hf Hf O O O Hf O O Hf O Hf O O O Hf Hf O O O Hf Hf O O O O Hf O O B B O O B B O Ti O B O O Ti O B O O O O O O", "tags": "101110011011010001010010011000100001011110010000100011110011111001010101211122122221221112212111211211222111121122221212211221122111221221112221111111111111111111111", "positions_angstrom": [[7.843, 2.648, 9.892], [5.072, 6.774, 6.626], [5.756, 5.92, 9.991], [7.784, 4.376, 11.777], [1.286, 8.251, 11.932], [7.881, 7.636, 6.289], [1.552, 8.604, 6.631], [5.792, 8.48, 10.834], [4.175, 5.634, 9.924], [4.148, 9.952, 6.464], [8.159, 0.075, 11.837], [3.462, 6.998, 10.472], [2.979, 3.093, 6.533], [3.369, 2.205, 12.386], [3.766, 5.393, 8.356], [9.77, 1.144, 8.72], [4.413, 2.364, 6.765], [5.558, 9.054, 12.336], [8.202, 1.289, 9.124], [3.856, 4.373, 10.906], [1.189, 4.68, 8.115], [5.832, 3.13, 6.457], [1.756, 0.231, 12.277], [2.469, 7.542, 7.496], [9.342, 5.638, 5.568], [2.087, 6.969, 11.35], [3.299, 0.652, 11.981], [9.357, 4.074, 6.014], [6.7, 7.83, 8.48], [0.802, 9.751, 7.495], [1.107, 6.357, 10.202], [0.252, 5.694, 8.976], [4.373, 0.968, 5.916], [9.897, 6.681, 7.976], [2.63, 5.498, 6.033], [7.976, 6.901, 10.713], [3.447, 0.871, 8.918], [8.072, 1.652, 12.284], [0.63, 9.836, 10.04], [5.78, 2.699, 11.536], [9.603, 5.911, 12.547], [7.42, 2.819, 6.736], [1.883, 1.278, 8.734], [4.731, 4.048, 13.509], [0.444, 3.66, 5.926], [4.423, 2.023, 8.353], [1.805, 4.212, 6.658], [0.62, 0.262, 8.734], [7.033, 9.717, 12.646], [3.784, 10.035, 8.056], [9.432, 7.019, 6.435], [6.34, 7.835, 6.903], [4.422, 10.186, 12.639], [9.614, 4.976, 9.928], [6.57, 7.322, 10.01], [2.704, 6.353, 12.767], [8.34, 2.939, 5.328], [7.462, 1.465, 7.67], [5.011, 7.803, 13.224], [3.701, 0.511, 10.432], [4.428, 3.391, 12.094], [8.769, 5.547, 11.191], [3.748, 6.988, 13.872], [3.541, 6.37, 7.081], [8.438, 3.956, 7.412], [7.885, 0.076, 10.194], [2.795, 9.296, 5.758], [7.374, 2.862, 11.419], [5.598, 9.187, 6.338], [9.652, 9.987, 12.181], [0.24, 7.899, 5.892], [0.666, 9.713, 11.638], [7.783, 3.118, 21.653], [8.894, 1.344, 16.574], [2.68, 6.583, 19.506], [1.137, 4.986, 19.704], [7.782, 10.119, 21.654], [3.944, 1.364, 22.151], [3.85, 3.969, 15.942], [1.279, 6.614, 23.246], [7.826, 1.366, 23.611], [10.311, 6.616, 21.852], [10.31, 3.115, 21.854], [7.427, 3.244, 19.505], [2.574, 4.864, 23.622], [1.279, 3.114, 23.246], [3.432, 2.882, 17.941], [0.921, 6.37, 17.553], [1.221, 1.374, 19.777], [7.826, 4.866, 23.609], [6.534, 3.113, 23.24], [3.609, 8.417, 20.02], [9.196, 4.865, 22.138], [2.188, 3.199, 19.59], [10.129, 4.885, 18.386], [7.425, 10.039, 19.584], [0.133, 1.364, 23.666], [8.998, 6.668, 18.12], [8.908, 1.508, 19.813], [5.387, 1.363, 23.672], [0.637, 3.117, 18.013], [6.64, 1.228, 15.513], [1.28, 10.113, 23.246], [0.132, 4.865, 23.668], [2.533, 6.617, 21.665], [8.88, 4.812, 20.023], [7.561, 2.945, 16.026], [8.536, 3.628, 17.794], [4.96, 1.405, 18.455], [10.309, 10.114, 21.855], [8.73, 9.851, 18.016], [3.724, 1.274, 20.025], [5.057, 10.114, 21.859], [6.533, 6.613, 23.24], [2.574, 1.367, 23.623], [5.386, 8.363, 23.671], [7.52, 6.733, 19.54], [9.196, 1.364, 22.139], [9.009, 8.416, 20.032], [2.531, 3.118, 21.663], [7.784, 6.618, 21.653], [5.295, 5.184, 17.382], [3.791, 6.286, 17.901], [2.574, 8.366, 23.62], [3.946, 8.364, 22.149], [6.45, 8.343, 19.61], [10.2, 8.371, 18.339], [5.386, 4.864, 23.671], [7.826, 8.365, 23.608], [1.218, 8.185, 19.56], [2.31, 10.059, 19.539], [10.161, 1.328, 18.262], [0.132, 8.363, 23.668], [5.057, 3.114, 21.859], [6.37, 5.081, 19.218], [6.533, 10.113, 23.241], [9.197, 8.364, 22.138], [6.251, 10.453, 17.837], [6.085, 3.0, 17.799], [6.394, 1.436, 19.876], [5.058, 6.613, 21.857], [3.944, 4.864, 22.15], [2.531, 10.12, 21.664], [3.613, 4.772, 20.081], [7.285, 7.317, 16.0], [3.385, 2.868, 16.541], [0.293, 5.898, 15.305], [3.015, 1.7, 15.925], [2.002, 8.721, 15.514], [0.753, 6.728, 16.243], [7.376, 8.686, 15.88], [9.254, 5.532, 14.315], [4.422, 5.94, 14.89], [4.806, 4.547, 14.804], [0.864, 8.133, 16.09], [2.201, 10.053, 15.672], [7.498, 10.431, 16.448], [8.009, 6.579, 15.083], [2.86, 0.432, 16.456], [6.078, 4.345, 15.523], [6.561, 6.704, 17.008], [8.796, 3.867, 14.754], [2.848, 7.978, 14.794], [3.385, 0.104, 17.698], [0.756, 10.148, 18.071]]}, "structure_after_r2SCAN": {"cell_angstrom": [10.5, 10.5, 29.0], "elements": "O O O O O O Si O Si Si Si O O O O O Si Si Si O O O O O O Si Si Si O O O Si O O O O Si O O O O Si O O O O Si Si O O Si Si O O Si O O O O O Si Si Si Si O O O Si O O O Si O O Hf O O Hf O Hf O O O Hf O Hf O O O O Hf O Hf Hf Hf Hf O O O O O O Hf O O O Hf O Hf O O O O Hf O O Hf Hf O O O Hf O O Hf O Hf O O O Hf Hf O O O Hf Hf O O O O Hf O O B B O O B B O Ti O B O O Ti O B O O O O O O", "tags": "101110011011010001010010011000100001011110010000100011110011111001010101211122122221221112212111211211222111121122221212211221122111221221112221111111111111111111111", "positions_angstrom": [[7.843, 2.66, 9.871], [5.072, 6.774, 6.626], [5.74, 5.954, 10.023], [7.802, 4.414, 11.752], [1.283, 8.28, 11.925], [7.881, 7.636, 6.289], [1.552, 8.604, 6.631], [5.818, 8.55, 10.794], [4.162, 5.664, 9.913], [4.148, 9.952, 6.464], [8.184, 0.122, 11.834], [3.448, 7.041, 10.433], [2.979, 3.093, 6.533], [3.401, 2.242, 12.386], [3.766, 5.393, 8.356], [9.77, 1.144, 8.72], [4.413, 2.364, 6.765], [5.592, 9.114, 12.3], [8.202, 1.289, 9.124], [3.805, 4.374, 10.828], [1.189, 4.68, 8.115], [5.832, 3.13, 6.457], [1.779, 0.266, 12.26], [2.469, 7.542, 7.496], [9.342, 5.638, 5.568], [2.085, 7.005, 11.331], [3.322, 0.692, 11.98], [9.357, 4.074, 6.014], [6.7, 7.83, 8.48], [0.802, 9.751, 7.495], [1.103, 6.371, 10.196], [0.252, 5.694, 8.976], [4.373, 0.968, 5.916], [9.897, 6.681, 7.976], [2.63, 5.498, 6.033], [7.983, 6.929, 10.689], [3.447, 0.871, 8.918], [8.089, 1.702, 12.263], [0.634, 9.842, 10.04], [5.789, 2.75, 11.514], [9.662, 5.983, 12.464], [7.42, 2.819, 6.736], [1.883, 1.278, 8.734], [4.691, 4.278, 13.342], [0.444, 3.66, 5.926], [4.423, 2.023, 8.353], [1.805, 4.212, 6.658], [0.62, 0.262, 8.734], [7.06, 9.763, 12.638], [3.784, 10.035, 8.056], [9.432, 7.019, 6.435], [6.34, 7.835, 6.903], [4.447, 10.228, 12.636], [9.615, 4.97, 9.908], [6.568, 7.347, 10.012], [2.729, 6.416, 12.743], [8.34, 2.939, 5.328], [7.462, 1.465, 7.67], [5.07, 7.838, 13.152], [3.72, 0.534, 10.433], [4.419, 3.445, 12.028], [8.78, 5.578, 11.158], [3.782, 7.09, 13.813], [3.541, 6.37, 7.081], [8.438, 3.956, 7.412], [7.894, 0.088, 10.199], [2.795, 9.296, 5.758], [7.382, 2.903, 11.395], [5.598, 9.187, 6.338], [9.676, 10.043, 12.189], [0.24, 7.899, 5.892], [0.681, 9.749, 11.637], [7.674, 3.302, 21.386], [8.867, 1.523, 16.332], [2.56, 6.765, 19.23], [1.023, 5.136, 19.505], [7.673, 10.304, 21.386], [3.835, 1.549, 21.883], [3.856, 4.086, 15.733], [1.17, 6.798, 22.978], [7.718, 1.551, 23.343], [10.202, 6.8, 21.584], [10.201, 3.3, 21.586], [7.326, 3.434, 19.256], [2.465, 5.048, 23.354], [1.17, 3.298, 22.979], [3.316, 2.988, 17.686], [0.983, 6.6, 17.459], [1.126, 1.547, 19.534], [7.717, 5.05, 23.341], [6.425, 3.297, 22.973], [3.518, 8.59, 19.741], [9.087, 5.049, 21.87], [2.096, 3.375, 19.334], [10.065, 5.063, 18.153], [7.359, 10.233, 19.323], [0.024, 1.548, 23.399], [8.992, 6.859, 17.85], [8.82, 1.683, 19.564], [5.278, 1.547, 23.404], [0.558, 3.297, 17.768], [6.645, 1.389, 15.224], [1.171, 10.297, 22.979], [0.023, 5.05, 23.4], [2.424, 6.802, 21.397], [8.788, 5.003, 19.754], [7.545, 3.106, 15.81], [8.457, 3.812, 17.559], [4.899, 1.565, 18.198], [10.2, 10.298, 21.587], [8.713, 10.064, 17.784], [3.64, 1.436, 19.759], [4.948, 10.298, 21.591], [6.424, 6.797, 22.972], [2.465, 1.552, 23.355], [5.277, 8.547, 23.404], [7.444, 6.935, 19.235], [9.088, 1.549, 21.871], [8.906, 8.595, 19.767], [2.422, 3.303, 21.396], [7.675, 6.802, 21.386], [5.23, 5.39, 17.148], [3.742, 6.496, 17.664], [2.465, 8.551, 23.352], [3.837, 8.548, 21.881], [6.375, 8.545, 19.337], [10.149, 8.574, 18.123], [5.277, 5.048, 23.404], [7.717, 8.55, 23.34], [1.11, 8.405, 19.391], [2.255, 10.231, 19.281], [10.113, 1.489, 18.043], [0.023, 8.547, 23.401], [4.948, 3.298, 21.591], [6.283, 5.273, 18.981], [6.424, 10.297, 22.973], [9.088, 8.548, 21.87], [6.239, 10.666, 17.559], [5.986, 3.176, 17.567], [6.299, 1.612, 19.636], [4.949, 6.797, 21.589], [3.835, 5.048, 21.882], [2.422, 10.304, 21.396], [3.507, 4.947, 19.793], [7.314, 7.481, 15.839], [3.371, 2.979, 16.299], [0.329, 5.955, 15.286], [3.102, 1.807, 15.648], [1.998, 8.872, 15.317], [0.802, 6.88, 16.13], [7.401, 8.838, 15.683], [9.31, 5.654, 14.234], [4.457, 6.079, 14.865], [4.814, 4.678, 14.661], [0.864, 8.263, 15.861], [2.138, 10.216, 15.417], [7.495, 10.616, 16.182], [8.055, 6.711, 14.96], [2.862, 0.554, 16.191], [6.1, 4.484, 15.31], [6.565, 6.889, 16.849], [8.835, 3.986, 14.574], [2.922, 8.135, 14.696], [3.368, 0.216, 17.43], [0.733, 10.321, 17.799]]}, "run_times": ["melt and quench of 2 cells with the learned potential PET-MAD, 64 runs (165 atoms): 2,406 to 5,073 s each on 4 vCPUs (AMD EPYC, Intel Xeon).", "r²SCAN relaxation, 128 runs (165 atoms): 118 to 1,093 s each on 16 vCPUs (AMD EPYC, Intel Xeon).", "HSE06 single point, 4 runs (165 atoms): 463 to 652 s each on 16 vCPUs (AMD EPYC, Intel Xeon)."]}